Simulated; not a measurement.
{"formula": "MnWO4", "space_group": "Cmcm", "property": "magnetic ordering temperature, exchange couplings and magnons", "method": {"name": "r²SCAN+U (U = 1.7 eV on Mn and 3 eV on W) fit to collinear orders' energies, with a classical Monte Carlo", "program": "The DFT code and UppASD 6.0.2", "known_error": "On oxides and fluorides with a U it was mostly too low, and came within a quarter of the measured ordering temperature for 7 of 9 in our first test but only 1 of 11 in a second, where it gave 0.1 to 2 times the measured one, and it was far too high for a ferromagnetic iodide."}, "notes": ["The couplings are from the energies of collinear orders, with the relaxed crystal held. 15 runs were made, in cells of up to 24 atoms. The k-meshes have 24 to 48 points.", "The magnons are from linear spin-wave theory without anisotropy.", "The Curie–Weiss temperature is much rougher than an ordering temperature, and can have the wrong sign where couplings compete.", "A coupling's neighbours are the number of such pairs that an atom of its first site has, on average.", "With the same couplings, quantum spins S would have mean-field and Curie–Weiss temperatures (S + 1)/S times as large as these classical ones.", "With a U the couplings and magnons may still be too strong. Classical spins order too low, which can hide that in the temperature.", "The values leave out spin–orbit coupling.", "The remaining notes are on the crystal's structure and ground state.", "In our tests on oxides of divalent Mn or Ni, the gap in r²SCAN with a U was mostly too narrow, by up to 1.8 eV.", "r²SCAN+U can choose the wrong magnetic order, or give one to a crystal that really has none."], "caution": "The crystal's structure or ground state is in some doubt; see the notes after the results.", "values": {"neel_temperature_K": 13, "mean_field_temperature_K": 22, "curie_weiss_temperature_K": -26, "model_keeps_the_order": true, "magnon_bandwidth_meV": 2.2, "fastest_magnon_speed_km_per_s": 0.9, "slowest_magnon_speed_km_per_s": 0.55, "mean_spins_with_what_they_induce_μB": {"Mn": 5.0}, "chief_couplings": [{"pair": "Mn–Mn", "distance_Å": 3.32, "neighbours": 2, "spins": "opposed", "J_meV": -2.09}, {"pair": "Mn–Mn", "distance_Å": 5.29, "neighbours": 4, "spins": "opposed", "J_meV": -0.51}, {"pair": "Mn–Mn", "distance_Å": 5.88, "neighbours": 2, "spins": "parallel", "J_meV": -0.04}, {"pair": "Mn–Mn", "distance_Å": 6.25, "neighbours": 8, "spins": "parallel", "J_meV": -0.03}, {"pair": "Mn–Mn", "distance_Å": 6.65, "neighbours": 2, "spins": "parallel", "J_meV": -0.09}]}, "measured": ["Measured on MnWO4 (P2/c): Curie-Weiss temperature -72.59 K (high-temperature Curie-Weiss fit with temperature-independent term, DC susceptibility).", "Measured on MnWO4 (P2/c): Curie-Weiss temperature -72 K (magnetic susceptibility).", "Measured on MnWO4 (monoclinic, P2/c): Néel temperature 14.4 K.", "Measured on MnWO4 (P2/c): Néel temperature 13 K."], "structure": {"cell": {"a": 5.882, "b": 8.806, "c": 6.645}, "sites": [["Mn", "4a", 0, 0, 0], ["W", "4c", 0, 0.3553, 0.25], ["O", "8f", 0, 0.2382, 0.036], ["O", "8g", 0.2471, 0.9726, 0.25]], "relaxed_in": "r²SCAN+U (U = 1.7 eV on Mn and 3 eV on W)", "starting_structure": "a calculated one from the Open Quantum Materials Database"}, "ground_state": {"method": "r²SCAN+U", "program": "dft", "energy_above_hull_meV_per_atom": 74, "magnetic_order": "antiferromagnetic"}, "notes_on_the_results": {"notes": ["They are fitted to E = −Σ J e·e over pairs of unit vectors, so a positive J favours parallel spins. There are 6 couplings, out to 6.8 Å, which take in those of longer bonds. Of the couplings, 1 is too small to tell from none, and taken as none. The fit misses the energies by 0.02 meV per spin, where those energies span 6.2 meV per spin.", "All of one atom's couplings add up to: Mn +5.73 meV. In such a sum each counts as positive where it favours this order. In the model, parallel spins lie 6.2 meV per spin above this order, with the structure held.", "In the model this order is stable against every small turn, so no spiral, canting or other order lies lower.", "The remaining notes are on the crystal's structure and ground state.", "The crystal lies 74 meV per atom above another structure of this formula, a measured one (COD 9013908) in space group P2/c."]}, "run_times": {"this_property": ["r²SCAN+U single point, 13 runs (spin-polarised): from 11 s (12 atoms, 48 k-points) to 44 s (24 atoms, 30 k-points) on 4 vCPUs (Intel Xeon), summing to 6.2 min.", "r²SCAN+U single point, 2 runs (24 atoms, 36 k-points, spin-polarised): 11 to 32 s each on 16 vCPUs (Intel Xeon).", "UppASD, classical Heisenberg Monte Carlo temperature scan with the model's ground state and spin waves (4 spins and 36 couplings per cell, supercells of some thousands of spins): 14 s on 16 vCPUs (AMD EPYC).", "Together these used 40 vCPU-minutes."]}}